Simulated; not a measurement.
{"material": "Pnma Cr₃C₂(001) on Pm-3m YB₆(110)", "family": "joints between two conductors", "design": {"substrate": "YB6", "film": "Cr3C2", "fit": 1}, "method": "One abrupt interface between two stoichiometric slabs in vacuum, at 0 K, with the film strained to the substrate. Indices are on the axes of each space group's standard setting. Each crystal was relaxed beforehand in r²SCAN+rVV10 in VASP. The learned potential PET-MAD ranked its faces and endings, and with D3 chose the arrangement, and but for magnetic metals and some other magnets set the film's thinning and inner displacements and each slab's far face, which DFT holds as they are. r²SCAN+rVV10 in our DFT code (PAW, 480 eV, dipole correction) relaxed up to 6 Å on each side of the interface, and the same atoms of each slab alone, for up to three pairs of endings. The values are those of the pair with the highest work of separation less the cost of its two cuts, which is the potential's less what the bare slabs gain in DFT.", "check_against_measurements": {"summary": "The works were compared with published values for 30 pairs. The 6 pairs of solid elements, whose values rest on estimated surface energies, were 0.27 J/m² off (root mean square), but the 24 of a metal on a carbide, nitride or boride, mostly measured as liquid drops and then raised by 28% (the median by which the solid metals' calculated surface energies exceed their liquids' measured surface tensions), were 1.3 J/m² too high on average, and their differences hardly beat predicting none (1.15 against 1.26 J/m²). The work functions of 41 faces, nearly all of elements, were 0.31 eV off, and 0.11 eV too low on average. Works between other compounds, and the distance, are unchecked. About a fifth of the library was added after this comparison: most of its magnets, ordered alloys and semimetals, every crystal of over 24 atoms, and those with Pr, Nd or a noble gas.", "properties": {"work of separation": {"bar": "missed, with an error in a change of 1.18 J/m², against a bar of 0.45 and 1.44 for predicting no change", "least_change_taken_as_resolved": "1.45 J/m²"}, "contact potential": {"bar": "missed, with an error in a change of 0.41 eV, against a bar of 0.30 and 0.82 for predicting no change", "least_change_taken_as_resolved": "0.45 eV"}}}, "warnings": ["Cr₃C₂ is taken to have no magnetic order, and so has no spin here, whether or not r²SCAN would give it a moment.", "Nothing tests how far the two crystals would react in time, or whether this interface could be grown. Other faces, endings or oxygen contents can give very different values."], "substrate": {"formula": "YB6", "space_group": "Pm-3m", "lattice_lengths_A": [4.086, 4.086, 4.086], "face": "(110)", "cells_in_the_ending": 1, "outer_planes_before_relaxing": "B₂, B₂ at 1.1 Å, YB₂ at 2.0 Å, B₂ at 2.9 Å", "on_the_relaxed_bare_face": "each element's outermost atom lies at a depth of 0.0 Å for B and 1.6 Å for Y", "bare_work_function_eV": 5.51}, "film": {"formula": "Cr3C2", "space_group": "Pnma", "lattice_lengths_A": [5.432, 2.79, 11.383], "face": "(001)", "cells_in_the_ending": 1, "outer_planes_before_relaxing": "Cr, CrC at 0.4 Å, CrC at 1.8 Å, Cr at 2.2 Å", "on_the_relaxed_bare_face": "each element's outermost atom lies at a depth of 0.0 Å for Cr and 0.4 Å for C", "note": "The lattice lengths are the unstrained crystal's, and the bare levels the strained film's.", "bare_work_function_eV": 4.75}, "fit": "6 cells of Cr₃C₂(001) on 4 of YB₆(110), with [010] along [1-10], in 94.4 Å² and 232 atoms; the film is strained by +3.6% and +0.3% in the plane and −1.4% along its normal", "values": {"work_of_separation_J_per_m2": 3.94, "shortest_distance_across_A": 1.57, "contact_potential_eV": -0.77}, "standard_errors": {}, "definitions": {"work_of_separation_J_per_m2": "The energy to part the interface into two relaxed slabs, with the film still strained.", "shortest_distance_across_A": "The shortest distance between an atom of the substrate and one of the film.", "contact_potential_eV": "The film's work function less the substrate's, on the bare faces that join."}, "search": ["the learned potential PET-MAD, with D3's dispersion, relaxed 32 placings of 4 pairs of endings, and has a work of separation of 3.96 J/m² for this one", "YB₆ ends, before relaxing and in one cell of its face, in B₂, B₂ at 1.1 Å, YB₂ at 2.0 Å, B₂ at 2.9 Å", "Cr₃C₂ ends, before relaxing and in one cell of its face, in Cr, CrC at 0.4 Å, CrC at 1.8 Å, Cr at 2.2 Å"], "other_endings": ["in the same DFT with YB₆ ending in YB₂, B₂ at 0.9 Å, B₂ at 2.0 Å, YB₂ at 2.9 Å, which ranks 0.68 J/m² behind: contact potential +1.12 eV and work of separation 3.27 J/m², with a bare work function of 3.63 eV for YB₆ and C–B nearest across (its joined cell's furthest atom, of Cr, moved 1.12 Å)", "in the same DFT with Cr₃C₂ ending in CrC, CrC at 0.9 Å, Cr at 2.3 Å, CrC at 2.7 Å, which ranks 0.87 J/m² behind: contact potential −1.28 eV and work of separation 3.05 J/m², with a bare work function of 4.23 eV for Cr₃C₂ and C–B nearest across (its joined cell's furthest atom, of Y, moved 1.10 Å)"], "bonding": "shortest distance across 1.57 Å (C–B, the film's atom first); contacts within 1.17 times their covalent radii and 0.7 Å of both atoms' shortest: C–B 4.2 per nm² at 1.57–1.77 Å, Cr–B 29.6 per nm² at 1.98–2.60 Å", "structure": {"cell_A": [[0.0, 5.778, 0.0], [-16.343, 0.0, 0.0], [0.0, 0.0, 34.56]], "symbols": "Y B B B B B B Y B B B B B B Y B B B B B B Y B B B B B B Y B B B B B B Y B B B B B B Y B B B B B B Y B B B B B B Y B B B B B B Y B B B B B B Y B B B B B B Y B B B B B B Y B B B B B B Y B B B B B B Y B B B B B B Y B B B B B B C Cr Cr C Cr Cr C C Cr Cr C Cr Cr C Cr Cr C C Cr Cr C Cr Cr C Cr Cr C C Cr Cr C Cr Cr C Cr Cr C C Cr Cr C Cr Cr C Cr Cr C C Cr Cr C Cr Cr C Cr Cr C C Cr Cr C Cr Cr C Cr Cr C C Cr Cr C Cr Cr C Cr Cr C C Cr Cr C Cr Cr C Cr Cr C C Cr Cr C Cr Cr C Cr Cr C C Cr Cr C Cr Cr C Cr Cr C C Cr Cr C Cr Cr C Cr Cr C C Cr Cr", "substrate_atoms": 112, "positions_from_the_learned_potential_A": [[-12.27, 0.01, 6.98], [-8.94, 2.89, 6.72], [-11.51, 2.88, 6.72], [-10.23, 1.97, 7.26], [-10.23, 3.8, 7.26], [-10.22, 0.89, 8.52], [-10.22, 4.89, 8.52], [-12.23, 2.88, 9.35], [-9.0, 5.78, 9.43], [-11.45, 5.78, 9.43], [-10.22, 4.9, 10.27], [-10.22, 0.88, 10.27], [-10.21, 3.76, 11.41], [-10.21, 2.02, 11.41], [-12.31, 0.05, 12.24], [-8.98, 2.88, 12.23], [-11.43, 2.92, 12.29], [-10.18, 2.05, 13.15], [-10.13, 3.79, 13.13], [-10.18, 0.91, 14.31], [-10.08, 4.96, 14.27], [-12.15, 3.09, 15.02], [-8.99, 0.11, 15.32], [-11.42, 5.72, 15.02], [-10.22, 4.93, 16.01], [-10.42, 0.92, 16.05], [-10.49, 3.82, 17.22], [-10.86, 2.13, 17.16], [-8.19, 0.01, 6.98], [-4.86, 2.89, 6.72], [-7.42, 2.88, 6.72], [-6.14, 1.97, 7.26], [-6.14, 3.8, 7.26], [-6.14, 0.89, 8.52], [-6.14, 4.89, 8.52], [-8.14, 2.88, 9.35], [-4.91, 5.78, 9.43], [-7.36, 5.78, 9.43], [-6.13, 4.9, 10.27], [-6.13, 0.88, 10.27], [-6.13, 3.76, 11.41], [-6.13, 2.02, 11.41], [-8.16, 0.06, 12.36], [-4.92, 2.9, 12.3], [-7.37, 2.9, 12.23], [-6.19, 2.03, 13.14], [-6.21, 3.77, 13.17], [-6.21, 0.89, 14.31], [-6.23, 4.93, 14.36], [-8.33, 2.89, 15.55], [-4.9, 0.02, 15.04], [-7.34, 0.13, 15.39], [-6.01, 4.95, 16.12], [-5.93, 1.01, 16.04], [-5.0, 3.95, 17.17], [-5.66, 2.23, 17.16], [-4.1, 0.01, 6.98], [-0.77, 2.89, 6.72], [-3.33, 2.88, 6.72], [-2.05, 1.97, 7.26], [-2.05, 3.8, 7.26], [-2.05, 0.89, 8.52], [-2.05, 4.89, 8.52], [-4.06, 2.88, 9.35], [-0.82, 5.78, 9.43], [-3.28, 5.78, 9.43], [-2.05, 4.9, 10.27], [-2.05, 0.88, 10.27], [-2.04, 3.76, 11.41], [-2.04, 2.02, 11.41], [-4.03, 5.71, 12.27], [-0.81, 2.88, 12.24], [-3.26, 2.89, 12.3], [-1.98, 1.97, 13.11], [-1.98, 3.7, 13.19], [-1.94, 0.79, 14.23], [-1.95, 4.85, 14.37], [-4.12, 2.62, 14.9], [-0.81, 5.76, 15.33], [-3.26, 5.76, 15.01], [-2.22, 5.01, 16.25], [-2.14, 0.97, 15.92], [-3.24, 3.72, 16.92], [-2.34, 2.31, 16.82], [-0.01, 0.01, 6.98], [-13.03, 2.89, 6.72], [-15.59, 2.88, 6.72], [-14.31, 1.97, 7.26], [-14.31, 3.8, 7.26], [-14.31, 0.89, 8.52], [-14.31, 4.89, 8.52], [-16.32, 2.88, 9.35], [-13.08, 5.78, 9.43], [-15.54, 5.78, 9.43], [-14.31, 4.9, 10.27], [-14.31, 0.88, 10.27], [-14.3, 3.76, 11.41], [-14.3, 2.02, 11.41], [-16.34, 5.7, 12.38], [-13.08, 2.9, 12.29], [-15.54, 2.86, 12.24], [-14.32, 2.01, 13.15], [-14.38, 3.74, 13.12], [-14.32, 0.83, 14.29], [-14.4, 4.89, 14.24], [-16.19, 2.7, 15.7], [-13.05, 5.65, 14.97], [-15.5, 0.01, 15.28], [-14.25, 4.81, 15.97], [-14.05, 0.73, 16.07], [-14.06, 3.52, 16.95], [-13.51, 2.02, 16.92], [-9.38, 0.65, 27.84], [-10.74, 4.98, 27.68], [-8.15, 4.98, 27.32], [-12.08, 0.65, 27.15], [-9.72, 0.65, 25.78], [-11.77, 4.98, 25.58], [-8.34, 4.98, 25.33], [-11.21, 0.65, 24.25], [-7.8, 0.65, 24.0], [-9.88, 4.98, 23.64], [-7.65, 4.98, 22.47], [-11.52, 0.63, 22.23], [-8.78, 0.65, 21.66], [-10.37, 4.96, 21.46], [-7.16, 5.02, 20.26], [-10.48, 0.48, 19.87], [-8.47, 0.64, 19.55], [-11.11, 4.83, 18.5], [-9.01, 4.92, 18.28], [-12.5, 0.65, 18.22], [-3.93, 0.65, 27.84], [-5.29, 4.98, 27.68], [-2.7, 4.98, 27.32], [-6.63, 0.65, 27.15], [-4.27, 0.65, 25.78], [-6.33, 4.98, 25.58], [-2.89, 4.98, 25.33], [-5.76, 0.65, 24.25], [-2.35, 0.65, 24.0], [-4.44, 4.98, 23.64], [-2.21, 5.0, 22.49], [-6.09, 0.67, 22.23], [-3.35, 0.68, 21.69], [-4.93, 4.99, 21.5], [-1.71, 5.05, 20.35], [-5.05, 0.57, 19.9], [-3.0, 0.73, 19.58], [-5.5, 4.92, 18.52], [-3.55, 4.96, 18.49], [-7.02, 0.61, 17.99], [-14.83, 0.65, 27.84], [-16.19, 4.98, 27.68], [-13.6, 4.98, 27.32], [-1.18, 0.65, 27.15], [-15.17, 0.65, 25.78], [-0.88, 4.98, 25.58], [-13.79, 4.98, 25.33], [-0.32, 0.65, 24.25], [-13.25, 0.65, 24.0], [-15.33, 4.98, 23.64], [-13.09, 4.97, 22.48], [-0.64, 0.69, 22.24], [-14.24, 0.65, 21.69], [-15.81, 5.0, 21.51], [-12.61, 4.94, 20.28], [-15.97, 0.64, 19.92], [-13.96, 0.62, 19.63], [-0.28, 5.05, 18.72], [-14.57, 4.89, 18.37], [-1.53, 0.75, 18.08], [-9.38, 3.53, 27.84], [-10.74, 2.09, 27.68], [-8.15, 2.09, 27.32], [-12.08, 3.54, 27.15], [-9.72, 3.54, 25.78], [-11.77, 2.09, 25.58], [-8.34, 2.09, 25.33], [-11.21, 3.54, 24.25], [-7.8, 3.54, 24.0], [-9.88, 2.09, 23.64], [-7.65, 2.09, 22.48], [-11.52, 3.51, 22.23], [-8.78, 3.52, 21.68], [-10.36, 2.06, 21.46], [-7.14, 2.07, 20.24], [-10.49, 3.54, 19.96], [-8.46, 3.55, 19.62], [-11.03, 1.96, 18.74], [-9.06, 2.17, 18.39], [-12.41, 3.36, 18.2], [-3.93, 3.53, 27.84], [-5.29, 2.09, 27.68], [-2.7, 2.09, 27.32], [-6.63, 3.54, 27.15], [-4.27, 3.54, 25.78], [-6.33, 2.09, 25.58], [-2.89, 2.09, 25.33], [-5.76, 3.54, 24.25], [-2.35, 3.54, 24.0], [-4.44, 2.09, 23.64], [-2.2, 2.1, 22.49], [-6.1, 3.52, 22.24], [-3.34, 3.54, 21.72], [-4.92, 2.09, 21.47], [-1.7, 2.13, 20.29], [-5.08, 3.59, 20.01], [-3.02, 3.57, 19.73], [-5.69, 2.05, 18.74], [-3.67, 2.22, 18.44], [-6.93, 3.64, 18.14], [-14.83, 3.53, 27.84], [-16.19, 2.09, 27.68], [-13.6, 2.09, 27.32], [-1.18, 3.54, 27.15], [-15.17, 3.54, 25.78], [-0.88, 2.09, 25.58], [-13.79, 2.09, 25.33], [-0.32, 3.54, 24.25], [-13.25, 3.54, 24.0], [-15.33, 2.09, 23.64], [-13.1, 2.08, 22.49], [-0.64, 3.54, 22.25], [-14.24, 3.53, 21.72], [-15.82, 2.11, 21.49], [-12.58, 2.06, 20.3], [-16.0, 3.63, 19.97], [-13.96, 3.54, 19.71], [-0.25, 2.14, 18.73], [-14.64, 2.16, 18.55], [-1.47, 3.64, 18.14]], "relaxed_positions_A": [[-12.27, 0.01, 6.98], [-8.94, 2.89, 6.72], [-11.51, 2.88, 6.72], [-10.23, 1.97, 7.26], [-10.23, 3.8, 7.26], [-10.22, 0.89, 8.52], [-10.22, 4.89, 8.52], [-12.23, 2.88, 9.35], [-9.0, 5.78, 9.43], [-11.45, 5.78, 9.43], [-10.22, 4.9, 10.27], [-10.22, 0.88, 10.27], [-10.21, 3.76, 11.41], [-10.21, 2.02, 11.41], [-12.25, 0.01, 12.17], [-8.98, 2.89, 12.23], [-11.43, 2.92, 12.31], [-10.17, 2.07, 13.17], [-10.12, 3.8, 13.14], [-10.17, 0.94, 14.35], [-10.08, 4.98, 14.29], [-12.19, 3.07, 15.02], [-9.01, 0.12, 15.39], [-11.45, 5.74, 15.02], [-10.28, 4.95, 16.04], [-10.47, 0.95, 16.08], [-10.53, 3.85, 17.26], [-10.84, 2.16, 17.2], [-8.19, 0.01, 6.98], [-4.86, 2.89, 6.72], [-7.42, 2.88, 6.72], [-6.14, 1.97, 7.26], [-6.14, 3.8, 7.26], [-6.14, 0.89, 8.52], [-6.14, 4.89, 8.52], [-8.14, 2.88, 9.35], [-4.91, 5.78, 9.43], [-7.36, 5.78, 9.43], [-6.13, 4.9, 10.27], [-6.13, 0.88, 10.27], [-6.13, 3.76, 11.41], [-6.13, 2.02, 11.41], [-8.18, 0.01, 12.13], [-4.92, 2.9, 12.32], [-7.37, 2.89, 12.23], [-6.2, 2.02, 13.16], [-6.22, 3.77, 13.18], [-6.23, 0.88, 14.35], [-6.28, 4.94, 14.38], [-8.39, 2.97, 15.5], [-4.93, -0.01, 15.06], [-7.37, 0.11, 15.44], [-6.04, 4.94, 16.16], [-5.94, 0.98, 16.09], [-4.99, 3.93, 17.2], [-5.6, 2.2, 17.22], [-4.1, 0.01, 6.98], [-0.77, 2.89, 6.72], [-3.33, 2.88, 6.72], [-2.05, 1.97, 7.26], [-2.05, 3.8, 7.26], [-2.05, 0.89, 8.52], [-2.05, 4.89, 8.52], [-4.06, 2.88, 9.35], [-0.82, 5.78, 9.43], [-3.28, 5.78, 9.43], [-2.05, 4.9, 10.27], [-2.05, 0.88, 10.27], [-2.04, 3.76, 11.41], [-2.04, 2.02, 11.41], [-4.05, 5.75, 12.17], [-0.81, 2.88, 12.24], [-3.26, 2.88, 12.31], [-1.98, 1.96, 13.12], [-1.99, 3.69, 13.22], [-1.96, 0.77, 14.26], [-1.97, 4.83, 14.42], [-4.1, 2.61, 14.91], [-0.84, 5.74, 15.37], [-3.29, 5.78, 15.02], [-2.3, 5.02, 16.26], [-2.17, 0.96, 15.97], [-3.21, 3.71, 16.96], [-2.27, 2.33, 16.83], [-0.01, 0.01, 6.98], [-13.03, 2.89, 6.72], [-15.59, 2.88, 6.72], [-14.31, 1.97, 7.26], [-14.31, 3.8, 7.26], [-14.31, 0.89, 8.52], [-14.31, 4.89, 8.52], [-16.32, 2.88, 9.35], [-13.08, 5.78, 9.43], [-15.54, 5.78, 9.43], [-14.31, 4.9, 10.27], [-14.31, 0.88, 10.27], [-14.3, 3.76, 11.41], [-14.3, 2.02, 11.41], [-16.36, 5.76, 12.12], [-13.08, 2.9, 12.31], [-15.54, 2.86, 12.23], [-14.33, 2.02, 13.16], [-14.39, 3.74, 13.14], [-14.36, 0.84, 14.31], [-14.44, 4.9, 14.27], [-16.19, 2.78, 15.41], [-13.08, 5.66, 14.96], [-15.52, 0.01, 15.32], [-14.25, 4.83, 16.01], [-14.04, 0.75, 16.05], [-14.12, 3.52, 16.96], [-13.56, 2.03, 16.95], [-9.33, 0.64, 27.88], [-10.69, 4.97, 27.72], [-8.1, 4.97, 27.37], [-12.03, 0.64, 27.19], [-9.67, 0.64, 25.82], [-11.73, 4.97, 25.62], [-8.29, 4.97, 25.37], [-11.16, 0.64, 24.29], [-7.75, 0.64, 24.04], [-9.84, 4.97, 23.68], [-7.62, 4.97, 22.52], [-11.46, 0.62, 22.26], [-8.74, 0.63, 21.69], [-10.3, 4.94, 21.48], [-7.11, 4.99, 20.24], [-10.46, 0.48, 19.91], [-8.45, 0.62, 19.61], [-11.13, 4.84, 18.55], [-9.01, 4.93, 18.3], [-12.48, 0.64, 18.21], [-3.89, 0.64, 27.88], [-5.24, 4.97, 27.72], [-2.65, 4.97, 27.37], [-6.58, 0.64, 27.19], [-4.22, 0.64, 25.82], [-6.28, 4.97, 25.62], [-2.85, 4.97, 25.37], [-5.72, 0.64, 24.29], [-2.3, 0.64, 24.04], [-4.39, 4.97, 23.68], [-2.16, 4.99, 22.53], [-6.05, 0.64, 22.26], [-3.34, 0.65, 21.76], [-4.89, 4.98, 21.51], [-1.7, 5.05, 20.38], [-5.0, 0.59, 19.95], [-2.98, 0.72, 19.68], [-5.49, 4.92, 18.58], [-3.51, 4.97, 18.49], [-6.93, 0.65, 18.1], [-14.78, 0.64, 27.88], [-16.14, 4.97, 27.72], [-13.55, 4.97, 27.37], [-1.13, 0.64, 27.19], [-15.12, 0.64, 25.82], [-0.83, 4.97, 25.62], [-13.74, 4.97, 25.37], [-0.27, 0.64, 24.29], [-13.2, 0.64, 24.04], [-15.28, 4.97, 23.68], [-13.03, 4.97, 22.52], [-0.61, 0.67, 22.28], [-14.17, 0.63, 21.74], [-15.74, 5.0, 21.58], [-12.59, 4.96, 20.26], [-15.93, 0.61, 20.03], [-13.94, 0.62, 19.67], [-0.27, 5.05, 18.79], [-14.6, 4.89, 18.43], [-1.47, 0.8, 18.17], [-9.33, 3.53, 27.88], [-10.69, 2.08, 27.72], [-8.1, 2.08, 27.37], [-12.03, 3.53, 27.19], [-9.67, 3.53, 25.82], [-11.73, 2.08, 25.62], [-8.29, 2.08, 25.37], [-11.16, 3.53, 24.29], [-7.75, 3.53, 24.04], [-9.84, 2.09, 23.68], [-7.62, 2.08, 22.52], [-11.46, 3.51, 22.27], [-8.72, 3.52, 21.69], [-10.33, 2.06, 21.47], [-7.12, 2.06, 20.3], [-10.46, 3.52, 19.98], [-8.44, 3.53, 19.63], [-11.05, 1.96, 18.78], [-9.05, 2.12, 18.41], [-12.43, 3.37, 18.23], [-3.89, 3.53, 27.88], [-5.24, 2.08, 27.72], [-2.65, 2.08, 27.37], [-6.58, 3.53, 27.19], [-4.22, 3.53, 25.82], [-6.28, 2.08, 25.62], [-2.85, 2.08, 25.37], [-5.72, 3.53, 24.29], [-2.3, 3.53, 24.04], [-4.39, 2.09, 23.68], [-2.17, 2.1, 22.54], [-6.06, 3.52, 22.27], [-3.33, 3.55, 21.77], [-4.89, 2.08, 21.5], [-1.68, 2.12, 20.39], [-5.03, 3.53, 20.03], [-2.99, 3.56, 19.74], [-5.66, 2.06, 18.79], [-3.6, 2.18, 18.47], [-6.9, 3.65, 18.14], [-14.78, 3.53, 27.88], [-16.14, 2.08, 27.72], [-13.55, 2.08, 27.37], [-1.13, 3.53, 27.19], [-15.12, 3.53, 25.82], [-0.83, 2.08, 25.62], [-13.74, 2.08, 25.37], [-0.27, 3.53, 24.29], [-13.2, 3.53, 24.04], [-15.28, 2.09, 23.68], [-13.03, 2.07, 22.54], [-0.62, 3.54, 22.29], [-14.18, 3.52, 21.76], [-15.75, 2.1, 21.58], [-12.58, 2.04, 20.31], [-15.94, 3.64, 20.07], [-13.93, 3.52, 19.74], [-0.26, 2.13, 18.93], [-14.66, 2.14, 18.59], [-1.41, 3.59, 18.25]], "largest_force_eV_per_A": 0.027}, "run_times": ["structure search with the learned potential PET-MAD and D3 (232 atoms): 610 s on 16 vCPUs (AMD EPYC).", "r²SCAN+rVV10 relaxation of a slab in our DFT code, 7 runs (112 to 232 atoms): 144 to 1,622 s each on 16 vCPUs (AMD EPYC).", "r²SCAN+rVV10 single point of a slab in our DFT code, 7 runs (112 to 232 atoms): 43 to 427 s each on 16 vCPUs (AMD EPYC)."]}